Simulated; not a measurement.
{"formula": "MgAl2O4", "space_group": "R3m", "property": "spin–orbit splittings at the band edges", "method": {"name": "r²SCAN with spin–orbit coupling", "program": "dft", "known_error": "In our tests on 11 semiconductors with no atom heavier than tellurium, r²SCAN's split-off energies were typically 5% under the measured ones (in Carrier and Wei, arXiv:cond-mat/0403409), while its gaps are usually too narrow, and its spin splittings have had only one test against measurement (Sakano et al., arXiv:1205.3005)."}, "notes": ["The bands, and so the gap, were made self-consistent with spin–orbit coupling, with no atom moved.", "The remaining notes are on the crystal's structure and ground state.", "The gap in r²SCAN is typically 20 to 30% too narrow, by our tests."], "values": {"r²SCAN_gap_without_the_coupling_eV": 5.36, "r²SCAN_gap_with_the_coupling_eV": 5.35, "valence_top_at": "Γ", "conduction_bottom_at": "Γ", "valence_spin_splitting_meV": 0, "valence_spin_splitting_coefficient_α_eV_Å": "under 0.05", "conduction_spin_splitting_meV": 0, "conduction_spin_splitting_coefficient_α_eV_Å": "under 0.05"}, "structure": {"cell": {"a": 5.708, "c": 56.065}, "sites": [["Mg", "3a", 0, 0, 0], ["Mg", "3a", 0, 0, 0.0602], ["Mg", "3a", 0, 0, 0.1548], ["Mg", "3a", 0, 0, 0.2488], ["Mg", "3a", 0, 0, 0.3111], ["Mg", "3a", 0, 0, 0.4042], ["Mg", "3a", 0, 0, 0.5617], ["Mg", "3a", 0, 0, 0.8105], ["Al", "3a", 0, 0, 0.4993], ["Al", "3a", 0, 0, 0.6555], ["Al", "3a", 0, 0, 0.7501], ["Al", "3a", 0, 0, 0.9058], ["Al", "9b", 0.1622, 0.8378, 0.1135], ["Al", "9b", 0.1639, 0.8361, 0.3633], ["Al", "9b", 0.1642, 0.8358, 0.8638], ["Al", "9b", 0.1664, 0.8336, 0.6139], ["O", "3a", 0, 0, 0.0952], ["O", "3a", 0, 0, 0.2133], ["O", "3a", 0, 0, 0.3451], ["O", "3a", 0, 0, 0.4665], ["O", "3a", 0, 0, 0.5961], ["O", "3a", 0, 0, 0.7175], ["O", "3a", 0, 0, 0.846], ["O", "3a", 0, 0, 0.9646], ["O", "9b", 0.1459, 0.8541, 0.6772], ["O", "9b", 0.1489, 0.8511, 0.9272], ["O", "9b", 0.1599, 0.8401, 0.428], ["O", "9b", 0.1635, 0.8365, 0.178], ["O", "9b", 0.1794, 0.8206, 0.0478], ["O", "9b", 0.1805, 0.8195, 0.7985], ["O", "9b", 0.1848, 0.8152, 0.2998], ["O", "9b", 0.1856, 0.8144, 0.5502]], "relaxed_in": "r²SCAN", "starting_structure": "a calculated one from the Materials Project"}, "ground_state": {"method": "r²SCAN", "program": "dft", "energy_above_hull_meV_per_atom": 19, "magnetic_order": "none"}, "notes_on_the_results": {"notes": ["Without the coupling, neither edge is a threefold level that lies clear of the other bands, so no split-off energy is given.", "Spins at the valence edge: the band's two branches lie within 1 meV of each other. Near Γ they have no splitting that is linear in k, or one with a coefficient under 0.05 eV Å.", "Spins at the conduction edge: the band's two branches lie within 1 meV of each other. Near Γ they have no splitting that is linear in k, or one with a coefficient under 0.05 eV Å.", "The remaining notes are on the crystal's structure and ground state.", "The crystal lies 19 meV per atom above another structure of this formula, a measured one (COD 9005807) in space group Fd-3m."]}, "run_times": {"this_property": ["r²SCAN+SOC single point with band energies (56 atoms, 16 k-points, with a search for the band edges over many further k-points): 2.4 min on 16 vCPUs (AMD EPYC)."]}}